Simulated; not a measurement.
{"formula": "Tl5PuSe4", "space_group": "C2/m", "property": "effective masses", "method": {"name": "r²SCAN+rVV10 without spin–orbit coupling or phonons, as the bare bands' conductivity masses, averaged over each edge's carriers at 300 K", "program": "The DFT code and BoltzTraP2 26.3.1"}, "notes": ["A carrier's mass is the harmonic mean over directions.", "The distance to the next band is the least at one k-point, among the states within 0.1 eV of the edge.", "The masses are averaged over magnetic domains.", "The moments are held in their order, which a real crystal may have lost at 300 K. Another order, even of nearly the same energy, can halve or double a heavy mass.", "Values are capped at 50 mₑ. A heavier mass is only rough, and the interpolation's noise can make it far too light.", "In reality an actinide's 5f bands are much changed by spin–orbit coupling and by correlation, which are left out, so the figures for any edge that is made of them are only a rough guide.", "The remaining notes are on the crystal's structure and ground state.", "A partly filled 5f shell has several states in r²SCAN, and a calculation can end in one that is up to 0.1 eV per atom above the lowest, with another gap and another ranking of the magnetic orders.", "r²SCAN puts the filled 5f levels of plutonium too high and the empty ones too low, so the real gap may be much wider than r²SCAN's.", "The ground state's band edges weren't searched for again with spin–orbit coupling, so its gap with that may be too wide. The ground state's two gaps alone don't show whether spin–orbit coupling has inverted the bands.", "With spin–orbit coupling a gap in r²SCAN+rVV10 is usually too narrow, unless the bands are inverted, so it needn't be nearer the real one than the gap without.", "r²SCAN+rVV10 can choose the wrong magnetic order, or give one to a crystal that really has none."], "caution": "Some of these results are doubtful; see the notes after them.", "values": {"electron_mass_mₑ": 0.33, "electron_masses_by_direction_mₑ": {"along b": 0.25, "at 16° from the normal to the ab plane": 0.26, "at 16° from a": 0.77}, "electron_density_of_states_mass_mₑ": 0.91, "effective_density_of_conduction_states_at_300_K_per_cm3": 2.2e+19, "distance_to_the_next_conduction_band_of_its_spin_eV": 0.48, "hole_mass_mₑ": "over 50", "hole_masses_by_direction_mₑ": {"along b": "over 50", "at 19° from the normal to the ab plane": "over 50", "at 19° from a": "over 50"}, "hole_density_of_states_mass_mₑ": 21, "effective_density_of_valence_states_at_300_K_per_cm3": 2.4e+21, "distance_to_the_next_valence_band_of_its_spin_eV": 0.04}, "structure": {"cell": {"a": 18.636, "b": 4.358, "c": 8.414, "beta": 115.79}, "sites": [["Tl", "2a", 0, 0, 0], ["Tl", "4i", 0.2918, 0, 0.1857], ["Tl", "4i", 0.3511, 0, 0.7203], ["Pu", "2c", 0, 0, 0.5], ["Se", "4i", 0.1622, 0, 0.5352], ["Se", "4i", 0.4581, 0, 0.2399]], "relaxed_in": "r²SCAN+rVV10", "starting_structure": "a calculated one from the Alexandria database"}, "ground_state": {"method": "r²SCAN+rVV10", "program": "dft", "energy_above_hull_meV_per_atom": 16, "magnetic_order": "antiferromagnetic"}, "notes_on_the_results": {"notes": ["Spin–orbit coupling, which is left out, takes much of r²SCAN+rVV10's gap, so the real masses may be far from these, and even several times lighter.", "Holes: 93 mₑ along b, 160 at 19° from the normal to the ab plane and 340 at 19° from a, with a harmonic mean of 150. Their density-of-states mass, with all bands and valleys, is 21.0 mₑ. At the edge's own wavevector, the next band of its spin lies 0.10 eV lower. Among the states within 0.1 eV of the edge, that vertical distance falls to about 0.04 eV.", "The gap of these bands, 0.43 eV, is well under HSE06's, 0.72, so a light band's mass is probably too light.", "The magnetic cell is twice as large as the crystal's primitive cell. That folds the bands, so the next band can be the same one, brought from another wavevector.", "The remaining notes are on the crystal's structure and ground state.", "The ground state's moments on plutonium are the spins alone, without the orbital moments that spin–orbit coupling brings. The real moments on plutonium, and their order, may be quite different, or they may vanish."], "on_the_method": {"known_error": "We have no test on magnets or on bands as narrow as its holes', whose masses depend strongly on the functional, and whose real carriers often hop as small polarons."}}, "run_times": {"this_property": ["r²SCAN+rVV10 single point with band energies, 6 runs (20 atoms, 80 k-points, spin-polarised): from 2.2 min (bands at 61 k-points) to 13 min (bands at 320 k-points) on 16 vCPUs, summing to 41 min.", "BoltzTraP2, band interpolation and Boltzmann transport (20 atoms, 10 bands, 563 irreducible k-points): 9 s on 4 vCPUs (AMD EPYC).", "Together these used 11 vCPU-hours."]}}